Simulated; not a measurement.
{"formula": "Zr2CoP", "space_group": "Amm2", "property": "orbital make-up of the electronic states", "method": {"name": "r²SCAN, with Löwdin's projections of the states", "program": "our DFT code", "known_error": "In our tests on 61 crystals, our DFT code and VASP agreed within 0.05 eV on a centre and 1 point on a share nine times in ten, but another choice of orbitals often changes a share by 10 to 60% of itself, and typically moves a centre by 0.1 eV, or by 0.3 for an early metal's d and 0.7 for a metal's p."}, "notes": ["Our DFT code projects the states on free atoms' orbitals, made orthogonal by Löwdin's method, and our own script averages over energy, so counts and shares are approximate.", "A shell's centre is the mean energy of the middle 80% of its filled states, over all its element's atoms, and its marks are the means around their 10% and 90% points. Its count includes its share of the bonds, so a formally empty shell has one too.", "Energies are from the Fermi level, and states are counted down to −12 eV, or −17 for Zr 4d and P 3p. A shell may have gaps between its marks, so its centre is a mean and needn't be a level. Weight in a distant band can pull a mark far out, and the centre too.", "Densities of states are of both spins, and are converged to about 5%, except beside narrow peaks and in dips. Those at the Fermi level are averaged over about 0.1 eV, so beside a steep edge they take in its tail.", "The rest of the states lies in shells that aren't named, such as most elements' outer s, or in no orbital, as between the atoms. Most metals' empty p shells aren't projected on, so their neighbours' counts and shares take in part of that weight.", "The remaining notes are on the crystal's structure and ground state.", "r²SCAN puts the magnetic metals Cr, Fe and Co too low in energy beside many of their compounds, so one that has been made can seem unstable, most of all where that element is among its competing phases.", "A non-collinear magnetic order, of which none was calculated, may be lower.", "r²SCAN can give a metal moments that are too large, or that the real one lacks, and can choose the wrong order."], "caution": "The crystal's structure or ground state is in some doubt; see the notes after the results.", "structure": {"cell": {"a": 3.704, "b": 3.681, "c": 9.858}, "sites": [["Zr", "2a", 0, 0, 0], ["Zr", "2b", 0.5, 0, 0.2866], ["Co", "2a", 0, 0, 0.7252], ["P", "2b", 0.5, 0, 0.5727]], "relaxed_in": "r²SCAN", "starting_structure": "a calculated one from the Alexandria database"}, "values": {"filled_shells": {"Zr 4d": {"electrons_per_atom": 3.1, "centre_eV": -2.4, "lower_mark_eV": -6.1, "upper_mark_eV": -0.5}, "Co 3d": {"electrons_per_atom": 7.8, "centre_eV": -2.33, "lower_mark_eV": -4.0, "upper_mark_eV": -0.9}, "P 3p": {"electrons_per_atom": 3.8, "centre_eV": -4.52, "lower_mark_eV": -6.0, "upper_mark_eV": -1.9}}, "states_at_the_fermi_level_per_eV_per_atom": 0.61, "mean_states_per_eV_per_atom_in_ranges_from_the_fermi_level": {"−1.5 to 0 eV": 0.74, "−0.3 to 0 eV": 0.54, "0 to 0.3 eV": 0.8, "0 to 1.5 eV": 0.67}, "shares_at_the_fermi_level_percent": {"Zr 4d": 60, "Co 3d": 29, "P 3p": 2, "the rest": 9}, "states_at_the_fermi_level_per_eV_per_atom_of_its_element": {"Zr 4d": 0.73, "Co 3d": 0.7, "P 3p": 0.056}}, "ground_state": {"method": "r²SCAN", "program": "our DFT code", "energy_above_hull_meV_per_atom": 22, "magnetic_order": "antiferromagnetic"}, "notes_on_the_results": {"notes": ["Within 1.5 eV of the Fermi level the density of states, per eV and atom and averaged over about 0.1 eV, is highest (1.09) at the lower end of that range. Within 1.5 eV of the Fermi level it is lowest (0.27) at +1.45 eV.", "The remaining notes are on the crystal's structure and ground state.", "Another structure of this formula, one from the Materials Project in space group P2_1/m, lies 11 meV per atom below the crystal.", "Against the structure on which the magnetic orders were first compared, the lowest one's relaxation strains the crystal by up to 1.2% and shifts atoms by up to 0.05 Å."]}, "run_times": {"this_property": ["Our DFT code, r²SCAN single point with density of states (8 atoms, 7×7×7 k-mesh, 13×13×13 k-mesh for the density of states, spin-polarised): 96 s on 16 vCPUs (Intel Xeon)."]}}